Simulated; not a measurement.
{"formula": "Cs2As3", "space_group": "Fmmm", "property": "dielectric response", "method": {"name": "r²SCAN perturbation theory for the field, and r²SCAN+rVV10 finite displacements for the vibrations, at 0 K", "program": "dft", "known_error": "In our tests against measurements, in r²SCAN, electronic permittivities of main-group and closed-shell compounds were typically 4% too high (65 crystals)."}, "notes": ["In our tests on crystals that have gaps under 1.5 eV and no Pb or Bi, the electronic permittivity was up to 40% off.", "The indices and the reflectance, at normal incidence, hold well below the gap and above the vibrations, and the polarisability is by Clausius and Mossotti's relation. A single permittivity is a mean over directions, and the single index and the reflectance follow from the mean electronic permittivity. The principal indices are listed lowest first, and the birefringence is their spread.", "Tensors have x along a and y in the plane of a and b, and a Born tensor is that of the atom at its site's listed position, with a row for each direction of the field. An element's sites are numbered in the structure's order.", "The listed frequencies are harmonic, at Γ and transverse, with each degenerate set given once, and a negative one is imaginary. Stability away from Γ wasn't calculated."], "caution": "Some of these results are doubtful; see the notes after them.", "structure": {"cell": {"a": 9.569, "b": 10.469, "c": 15.51}, "sites": [["Cs", "8f", 0.25, 0.25, 0.25], ["Cs", "8h", 0, 0.2275, 0], ["As", "8i", 0, 0, 0.3455], ["As", "16n", 0.2149, 0, 0.4233]], "relaxed_in": "r²SCAN+rVV10", "starting_structure": "a calculated one from the Materials Project"}, "values": {"static_permittivity": null, "electronic_permittivity": 5.07, "ionic_permittivity": null, "refractive_index": 2.25, "principal_refractive_indices": [2.072, 2.334, 2.337], "birefringence": 0.265, "reflectance_below_the_gap": 0.148, "electronic_polarisability_Å3_per_formula_unit": 26.7, "static_permittivity_tensor": null, "electronic_permittivity_tensor": [[5.46, 0, 0], [0, 4.29, 0], [0, 0, 5.45]], "born_charges_e": [{"site": "Cs1", "mean": 1.4, "tensor": [[1.08, 0, 0], [0, 1.21, 0], [0, 0, 1.91]]}, {"site": "Cs2", "mean": 1.07, "tensor": [[1.26, 0, 0], [0, 1.52, 0], [0, 0, 0.44]]}, {"site": "As1", "mean": -0.83, "tensor": [[0.1, 0, 0], [0, -0.93, 0], [0, 0, -1.65]]}, {"site": "As2", "mean": -0.82, "tensor": [[-1.22, 0, 0.85], [0, -0.9, 0], [0.75, 0, -0.35]]}], "infrared_active_frequencies_cm-1": [43, 55, 59, 71, 76, 88, 93, 201, 218, 219, 283], "permittivity_that_each_adds": null, "other_optical_frequencies_cm-1": [-29, 38, 42, 44, 48, 55, 55, 71, 81, 91, 93, 109, 113, 200, 288, 291], "highest_polar_longitudinal_frequency_cm-1": 283}, "ground_state": {"method": "r²SCAN+rVV10", "program": "dft", "energy_above_hull_meV_per_atom": 0, "magnetic_order": "none"}, "notes_on_the_results": {"notes": ["The least direct gap is only 0.67 eV in r²SCAN+rVV10, whose gaps are usually too narrow, so the electronic permittivity and the figures that grow with it may be too large. In our tests r²SCAN's ε∞ was 7% above measurement in GaAs, but 29% in Cu₂O, whose band edge has d states.", "The static permittivity is too unsure to count as a result. A vibration at Γ is imaginary, at 29i cm⁻¹, so in r²SCAN+rVV10 the crystal would distort, unless zero-point motion or heat holds it. The ions' response holds only at a minimum. Moving the atoms along the vibration at 29i cm⁻¹ would lower the space group to C2/m. As calculated, the static permittivity would be 8.39 along a, 6.22 along b and 8.46 along c, with a mean of 7.69.", "The lowest optical vibration's kinetic energy is 95% As, and the highest one's 100% As.", "By site, the lowest vibration's kinetic energy is 56% As2 and 39% As1.", "The structure's symmetry forbids piezoelectricity.", "The remaining notes are on the crystal's structure and ground state.", "At its size, the gap in r²SCAN+rVV10 is typically 20 to 40% too narrow, by our tests, and can be under half the real one."]}, "run_times": {"this_property": ["r²SCAN+rVV10 finite-difference Γ-point phonons with their ground state (10 atoms, 96 k-points): 98 s on 16 vCPUs (Intel Xeon).", "r²SCAN DFPT permittivity and Born charges with their ground state (10 atoms, 96 k-points, further k-points of its own for the field's response): 83 s on 16 vCPUs (AMD EPYC).", "Together these used 48 vCPU-minutes."]}}